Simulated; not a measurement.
{"property": "how strain changes a hop's barrier", "host": "crystalline InGaZnO4 with Ga and Zn ordered", "formula": "InGaZnO4", "defect": "an interstitial S", "symbol": "S_i", "method": "Plane-wave PAW DFT, in a supercell of 168 sites with one k-point away from Γ, Gaussian smearing of 0.01 eV and no symmetry, at 0 K and without vibrations, dispersion or spin–orbit coupling. The starts are the lowest form and the highest saddle of the lowest path for long-range travel that a search with elastic bands had found in r²SCAN, without strain and with an older build. r²SCAN relaxed the atoms to 0.005 eV/Å without strain, and to 0.01 at each strain of the series. The saddle, to twice those forces, came from a minimum-mode search that tested its curvature and order once but not its ends, and was mostly followed by relaxations across that mode and our own Newton steps along it. HSE06 and PBEsol each moved the atoms again, without strain. Each method has its own lattice and elastic constants, and its cutoff's middle is 570 eV in r²SCAN, 510 eV in HSE06 and 510 eV in PBEsol. Each relaxed cell was searched for lower electronic states. A strained one starts from the unstrained structure and magnetic order, so another form may come lower under strain. Dipoles come from the stress less the perfect supercell's, averaged over the defect's own symmetry. Charged formation energies have Kumagai and Oba's correction, with r²SCAN's static permittivity and its slope in the strain. Their dipoles take the band edge's own slope, in place of the program's estimated offset. A barrier is a plain difference of energies.", "known_error": "This kind missed its check against measurements. The main methods missed five measured migration volumes, all small, by 93% of their mean size on average. Only one was in a host with a gap, germanium, where r²SCAN has the right sign but over twice the size. No saddle's anisotropy was checked. A migration volume can depend on the supercell's size, mostly in oxides and Ge. In r²SCAN a larger supercell changed 13 of 77 migration volumes by over 10% and 0.5 Å³, with a median of 19% among those. Ten of them were among the 32 in oxides, and two among the five in Ge.", "definitions": "Strain and stress are positive in tension. The conventional cell's a lies along x and its b in the plane of x and y, and tensors are listed as xx, yy, zz, yz, xz and xy. The elastic dipole is minus the formation energy's slope in the strain, with the atoms' chemical potentials fixed. The relaxation volume is that energy's slope in the pressure, where 1 Å³ is 6.24 meV/GPa. It's the crystal's change of volume at a fixed number of sites. An atom's listed neighbours are only its nearest, and may leave out bonds that are over about a tenth longer. A charged defect's values depend on where its electrons go, and have the Fermi level tied to the valence band's top unless they name the conduction band. Where a strain splits either edge, dipoles and slopes take its mean. The barrier is the saddle's energy over the lowest form's, which needn't lie beside it, and leaves out the defect's formation. The migration dipole is the saddle's less the mean over the lowest form's orientations, and a positive migration volume means that pressure raises the barrier. Under biaxial strain the crystal is a film on the named plane with a free face, and under uniaxial stress a bar along the named direction with free sides, both by linear elasticity.", "notes": ["Another saddle on the path lay within 0.15 eV of this one, and could become the highest under strain.", "Another form lay within 0.15 eV of the lowest, and could fall below it under strain.", "This charge needn't be the stable one at a given Fermi level.", "Without strain, one such path runs only along one line, or any equivalent one, and the search found none as low that spreads further."], "host_crystal": {"space_group": "P2/m", "a_b_c_Å": {"r²SCAN": [5.758, 3.296, 8.828], "HSE06": [5.751, 3.292, 8.862], "PBEsol": [5.761, 3.3, 8.824]}, "β_in_r²SCAN_degrees": 103.1, "volume_per_atom_Å3": {"r²SCAN": 11.65, "HSE06": 11.67, "PBEsol": 11.67}, "bulk_modulus_GPa": {"r²SCAN": 176, "HSE06": 171, "PBEsol": 168}, "elastic_constants_in_r²SCAN_GPa": {"C11": 273, "C12": 148, "C13": 137, "C15": 7, "C22": 276, "C23": 134, "C25": -10, "C33": 220, "C35": 2, "C44": 71, "C46": -10, "C55": 70, "C66": 61}, "band_gap_eV": {"r²SCAN": 1.79, "HSE06": 3.03, "PBEsol": 1.14}, "gap_under_pressure_meV_per_GPa": {"r²SCAN": 19.7, "HSE06": 23.1, "PBEsol": 20.7}}, "lowest_form": {"charge": 2, "net_spin_μB": 0, "structure_in_r²SCAN": {"point_group_within_0.1_Å": "1", "in_words": "One S lies between the sites, with 2 O at 1.65 to 1.66 Å. The host's other largest moves are In by 0.77 Å, O by 0.58 Å, Zn by 0.50 Å and O by 0.44 Å.", "nearest_atoms_Å": ["S 0.00 0.00 0.00", "O 1.39 0.89 -0.10", "O 0.20 -0.81 1.43", "In 0.35 -1.19 -2.10", "Zn 1.41 0.95 1.98", "O 0.37 -1.00 -4.33"]}, "Bader_charges_and_volumes_in_r²SCAN": "S +1.08 e and 12.0 Å³; the perfect host's Ga +1.97 e and 8.1 Å³; the perfect host's In +1.96 e and 11.7 Å³; the perfect host's O -1.32 e and 13.0 Å³; the perfect host's Zn +1.34 e and 9.9 Å³", "elastic_dipole_eV": {"r²SCAN": [23.7, 17.9, 30.3, 3.8, 1.1, 0.1], "HSE06": [23.2, 16.8, 28.6, 3.8, 1.9, 0.0], "PBEsol": [21.8, 16.5, 28.6, 3.6, 0.7, -0.1]}, "relaxation_volume_Å3": {"r²SCAN": 23.1, "HSE06": 23.0, "PBEsol": 22.3}, "relaxation_volume_with_the_Fermi_level_at_the_conduction_band_Å3": {"r²SCAN": 29.4, "HSE06": 30.4, "PBEsol": 28.9}}, "saddle": {"charge": 2, "net_spin_μB": 0, "structure_in_r²SCAN": {"point_group_within_0.1_Å": "1", "in_words": "One S lies between the sites, with 1 O at 1.61 Å, 2 O at 1.88 to 1.90 Å and 1 Zn at 2.13 Å. One Zn lies between the sites, with 2 O at 1.79 to 1.86 Å, 1 S at 2.13 Å and 1 Ga at 2.56 Å. A site of Zn, which in the perfect crystal has 5 neighbours at a mean 2.05 Å, is empty, with 2 O at 1.92 to 2.01 Å, 2 O at 2.19 to 2.28 Å and 1 O at 2.56 Å from its middle. The host's other largest moves are O by 0.71 Å, Ga by 0.50 Å, O by 0.44 Å and O by 0.35 Å.", "nearest_atoms_Å": ["Zn 0.53 0.67 -0.68", "S -0.52 -0.71 0.55", "O -0.21 -0.13 2.03", "O 1.20 1.96 0.38", "O 0.18 0.12 -2.42", "O 1.06 -1.65 0.17", "O -2.20 0.05 0.13", "Ga 1.09 1.84 -2.88"]}, "Bader_charges_and_volumes_in_r²SCAN": "S +1.02 e and 12.3 Å³; Zn +1.16 e and 10.8 Å³", "elastic_dipole_eV": {"r²SCAN": [22.3, 18.5, 37.2, -1.8, -1.1, 2.8], "HSE06": [21.7, 17.8, 38.6, -2.0, -0.3, 3.0], "PBEsol": [20.8, 17.2, 34.4, -1.7, -1.1, 2.7]}, "relaxation_volume_Å3": {"r²SCAN": 25.8, "HSE06": 27.8, "PBEsol": 24.7}, "relaxation_volume_with_the_Fermi_level_at_the_conduction_band_Å3": {"r²SCAN": 32.2, "HSE06": 35.1, "PBEsol": 31.3}}, "hop": {"largest_moves_between_its_ends": "Zn by (-1.1, 0.6, 0.0) Å and S by (0.8, -0.5, 0.0) Å", "barrier_eV": {"r²SCAN": 1.36, "HSE06": 1.46, "PBEsol": 1.25}, "migration_dipole_eV": {"r²SCAN": [-1.5, 0.5, 6.9, -1.8, -2.2, 2.8], "HSE06": [-1.5, 1.0, 9.9, -2.0, -2.2, 3.0], "PBEsol": [-1.0, 0.6, 5.7, -1.7, -1.9, 2.7]}, "migration_volume_Å3": {"r²SCAN": 2.7, "HSE06": 4.7, "PBEsol": 2.4}, "slopes_of_the_barrier": {"meV_per_%_of_biaxial_strain": {"(0 0 1)": {"r²SCAN": 96, "HSE06": 135, "PBEsol": 75}}, "meV_per_%_of_strain_under_uniaxial_stress": {"[1 0 0]": {"r²SCAN": 42, "HSE06": 59, "PBEsol": 33}}}, "classical_rates_with_an_assumed_prefactor_of_1e13_per_s": {"at_400_°C": {"log10_of_hops_per_s": {"r²SCAN": 2.8, "HSE06": 2.0, "PBEsol": 3.6}, "factor_at_1_GPa_of_pressure": {"r²SCAN": 0.75, "HSE06": 0.6, "PBEsol": 0.78}, "range_of_the_methods_in_decades": 1.6}}}, "agreement_of_the_methods": "Each of the defect's volumes and slopes has 3 methods. Of the 7 that aren't close to zero, they agree on every sign, and their range is a median 11% of the largest size.", "series_in_r²SCAN": {"hydrostatic_pressure": {"volume_change_%": [-1.5, 0.0, 1.5], "pressure_GPa": [2.74, 0.0, -2.53], "lowest_form": {"mean_distance_from_S_to_its_2_nearest_O_Å": [1.655, 1.655, 1.654]}, "saddle": {"mean_distance_from_S_to_its_1_nearest_O_Å": [1.614, 1.615, 1.616]}, "barrier_eV": [1.398, 1.361, 1.307]}, "biaxial_strain_on_(0 0 1)": {"strain_%": [-2.0, -1.0, 0.0, 1.0, 2.0], "stress_GPa": [-5.51, -2.65, 0.0, 2.46, 4.73], "volume_change_per_unit_strain": 0.77, "lowest_form": {"mean_distance_from_S_to_its_2_nearest_O_Å": [1.662, 1.659, 1.655, 1.65, 1.645]}, "saddle": {"mean_distance_from_S_to_its_1_nearest_O_Å": [1.625, 1.619, 1.615, 1.612, 1.607]}, "barrier_eV": [1.141, 1.258, 1.361, 1.45, 1.524]}, "uniaxial_stress_along_[1 0 0]": {"strain_%": [-1.0, 0.0, 1.0], "stress_GPa": [-1.65, 0.0, 1.64], "volume_change_per_unit_strain": 0.25, "lowest_form": {"mean_distance_from_S_to_its_2_nearest_O_Å": [1.655, 1.655, 1.654]}, "saddle": {"mean_distance_from_S_to_its_1_nearest_O_Å": [1.617, 1.615, 1.613]}, "barrier_eV": [1.32, 1.361, 1.402]}}, "run_times": ["r²SCAN relaxation and search for lower states of the perfect supercell, in the DFT code (168 atoms): 88 s on 16 vCPUs (AMD EPYC).", "r²SCAN relaxation and search for lower states, in the DFT code (169 atoms): 96 s on 16 vCPUs (AMD EPYC).", "r²SCAN relaxations and searches for lower states under strain of the perfect supercell, in the DFT code, 3 runs (168 atoms): 141 to 273 s each on 16 vCPUs (AMD EPYC).", "r²SCAN relaxations and searches for lower states under strain, in the DFT code (169 atoms): 580 s on 16 vCPUs (AMD EPYC).", "r²SCAN saddle search and search for lower states, in the DFT code (169 atoms): 460 s on 16 vCPUs (AMD EPYC).", "r²SCAN saddle searches and searches for lower states under strain, in the DFT code (169 atoms): 793 s on 16 vCPUs (AMD EPYC).", "HSE06 relaxation and search for lower states of the perfect supercell, in the DFT code (168 atoms): 39 s on one H100.", "HSE06 relaxation and search for lower states, in the DFT code (169 atoms): 39 s on one H200.", "HSE06 saddle search and search for lower states, in the DFT code (169 atoms): 79 s on one H100.", "PBEsol relaxation and search for lower states of the perfect supercell, in the DFT code (168 atoms): 95 s on 8 vCPUs (AMD EPYC).", "PBEsol relaxation and search for lower states, in the DFT code (169 atoms): 95 s on 8 vCPUs (AMD EPYC).", "PBEsol saddle search and search for lower states, in the DFT code (169 atoms): 102 s on 8 vCPUs (AMD EPYC)."]}